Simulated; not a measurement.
{"formula": "CuAlCl4", "space_group": "P-42c", "property": "point defect", "of": {"defect": "interstitial Cu"}, "method": {"name": "HSE06 supercell at one k-point, with the atoms held where r²SCAN left them after a search in PBEsol, and corrected for its size", "program": "VASP 6.6.1, with our DFT code for the band gap and the permittivities, and pydefect 0.10.1 for the correction"}, "notes": ["Charges from +3 to −1 were calculated, in a supercell of 48 atoms whose images lie 10.9 Å apart. There, at one mean-value k-point, away from Γ, VASP relaxed 15 defect structures with PBEsol, and then, with r²SCAN, the best at each charge that the defect held. A relaxation stops, often at its first step in the second functional, once it is predicted to gain under 4 meV more in the first or 8 meV in the second, and that gain is counted. One that runs out of steps may have up to 50 meV left. The size correction (after Kumagai and Oba) uses a static permittivity of 4.1 to 5.4 by axis.", "VASP then ran HSE06 on four of the defect's structures and on the perfect cell, with the atoms held. Those are the states that were stable in r²SCAN or might become so, with any other spin that lay lowest in PBEsol but that neither of the two could hold, and the hybrid hasn't tested any other charge. The valence-band top is the perfect cell's highest level, moved by r²SCAN's step from its k-point to the true top, and the gap of 4.5 eV is HSE06's by our DFT code.", "Only its likeliest places were calculated, so a lower one may have been missed. Only the nearest neighbours are listed, so longer bonds may be left out.", "The remaining notes are on the crystal's structure and ground state.", "r²SCAN puts Cu's and Ag's filled d levels too high, so such a compound's gap is typically 1 to 2 eV too narrow, and can close."], "caution": "Some of these results are doubtful; see the notes after them.", "values": {"host_band_gap_eV": 4.49, "stable_charges": [1, -1], "transition_levels": [{"charges": "+1/-1", "above_valence_band_eV": 2.84, "below_conduction_band_eV": 1.65}]}, "structure": {"cell": {"a": 5.432, "c": 10.016}, "sites": [["Cu", "2e", 0, 0, 0], ["Al", "2b", 0.5, 0, 0.25], ["Cl", "8n", 0.2329, 0.2711, 0.6278]], "relaxed_in": "r²SCAN", "starting_structure": "a calculated one from the Materials Project"}, "ground_state": {"method": "r²SCAN", "program": "our DFT code", "energy_above_hull_meV_per_atom": 0, "magnetic_order": "none"}, "notes_on_the_results": {"notes": ["As the Fermi level rises through the gap, the defect's charge goes from +1 to −1. (+1/−1) lies 2.84 eV above the valence-band top and 1.65 eV below the conduction-band bottom. It takes more than one electron at once (negative U), and there the charge 0 lies 0.47 eV higher.", "Counting from the valence-band top, the study from r²SCAN's energies, in the same gap, has (+1/−1) at 2.67 eV.", "At a charge of +1, it has 4 Cl at 2.33 Å. At a charge of −1, it has 2 Cl at 2.24 to 2.42 Å, 1 Al at 2.31 Å and 1 Cu at 2.33 Å, and one Cl atom has moved 1.4 Å away from it.", "At a charge of −1 at least one starting structure didn't settle, or rearranged the whole cell, and is left out. Where Cu has a partly filled d or f shell, its levels are less sure, since its structures and spins come from semilocal functionals, and a hybrid too can misplace such a shell. At a charge of −1, besides the usual starting structures, one of the structures began with this Cu in the void that it takes at a charge of +1, and one in another void that was used for the positive charges. In r²SCAN the best structure at −1 came from such a starting structure. Each new best structure was then relaxed at the charges beside its own too, and gave nothing clearly lower there. At −1, r²SCAN relaxed more than one structure, and the first was kept unless another lay over 0.05 eV lower, both with and without the size correction. At −1 the hybrid was also run on a structure that r²SCAN puts close to its best, and took the lower by its own energies, which needn't be r²SCAN's choice.", "HSE06 often makes so wide a gap too narrow, by a few tenths of an eV or, in the widest, by over 2 eV, so levels may lie further from one edge or both than is given, and one just inside the true gap may be missed."], "on_the_method": {"known_error": "This sort of defect wasn't checked systematically, but donors' levels deeper than 0.1 eV were 0.3 eV from measured ones on average, and anion vacancies' 0.5 eV."}}, "run_times": {"this_property": ["Our DFT code, r²SCAN single point (12 atoms, 36 k-points): 6 s on 4 vCPUs (Intel Xeon 6975P-C).", "Our DFT code, HSE06 single point with band energies (12 atoms, 18 k-points, bands at 1 k-point): 29 s on 16 vCPUs (AMD EPYC).", "Our DFT code, r²SCAN single point with band energies (12 atoms, 64 k-points, bands at 4 k-points): 13 s on 4 vCPUs (AMD EPYC).", "Our DFT code, r²SCAN DFPT Γ-point phonons, permittivity and Born charges with their ground state (12 atoms, 36 k-points, further k-points of its own for the field's response): 62 s on 4 vCPUs (Intel Xeon 6975P-C).", "pydefect, finite-size charge corrections, 19 runs: 2 to 4 s each on 4 vCPUs, summing to 51 s.", "Its runs, timed or not, include those on the perfect crystal, and the semilocal search for the defect's structures."]}}